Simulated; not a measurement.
{"material": "amorphous Zr₀.₆Si₀.₄O₁.₂₂N₀.₅₂ on 4H-SiC", "family": "amorphous insulators on GaN and silicon carbide", "design": {"channel": "4H-SiC", "host": "Zr", "guest": "Si", "share": 0.4, "nitrogen": 0.3}, "what": "one periodic stack of amorphous Zr₀.₆Si₀.₄O₁.₂₂N₀.₅₂ and 4H-SiC(0001), with two interfaces", "formula": "Zr24C120H24N24O56Si136", "method": "Quenched from the melt with the learned potential PET-MAD, and partly relaxed in r²SCAN with the channel's inner planes held. The barriers use this stack's line-up, HSE06 edges for the channel, and dielectric-dependent PBE0 edges for the vibrating glass. The channel is two mirrored halves, whose backs are capped with hydrogen and face each other across a gap.", "check_against_measurements": {"summary": "Barriers for holes were compared with 18 photoemission values from three groups, mostly of simple oxides on GaN. A change of insulator within one group's values was 0.63 eV off, against 1.03 eV for predicting no change, but among the metal oxides alone it was hardly better than predicting no change. Barriers for electrons failed the same check (1.6 eV off, no better than no change), and oxynitrides, the interface's own dipole and the other properties are unchecked.", "properties": {"barrier for holes": {"bar": "missed, with an error in a change of 0.63 eV, where 0.5 was allowed and predicting no change gives 1.03", "least_change_taken_as_resolved": "0.65 eV"}}, "failed": {"barrier for electrons": "an error in a change of 1.63 eV, against a bar of 0.50 and 1.60 for predicting no change"}}, "known_limit": "Against 12 measured cases on GaN and SiC, ten of this method's conduction edges were within about 0.8 eV, as often high as low. MgO's was about 3 eV too low, and that of an oxide of Al and Ti 1.5 eV too high. So a change in the barrier for electrons between insulators was no better than predicting none.", "caveats": ["By our own rule, a cell is partly crystallised if its cations' strongest Bragg peak is over half a perfect crystal's. Glassy ones have 0.15 to 0.4 of it, and some lie between.", "The hybrid's gaps of these glasses can miss those of real films by about 2 eV either way. Silica's is 9.9 eV against a measured 8.9 (Afanas'ev and Stesmans, 2000), and MgO's barriers on GaN are 2.3 eV for holes and 0.1 for electrons, against a measured 1.2 and 2.8 (Supardan and colleagues, 2019)."], "quench_ps": 13.8, "partly_crystallised": false, "strongest_bragg_peak_of_the_cations": 0.258, "barriers_ev": {"electrons": 0.859, "holes": 0.945}, "r2scan_gap_at_one_k_point_ev": 2.103, "largest_force_left_ev_angstrom": 0.113, "structure_from_learned_potential": {"lattice_angstrom": [[9.228, 5.328, 0.0], [-9.228, 5.328, 0.0], [0.0, 0.0, 45.42]], "sites_fractional": [["Si", 0.9975, 0.5037, 0.6018], ["Si", 0.1743, 0.8382, 0.6034], ["Si", 0.0074, 0.005, 0.6025], ["Si", 0.1671, 0.3438, 0.6048], ["Si", 0.3404, 0.6726, 0.6043], ["Si", 0.3369, 0.175, 0.6036], ["Si", 0.5032, 0.5084, 0.6055], ["Si", 0.674, 0.8387, 0.6039], ["Si", 0.5016, 0.004, 0.6004], ["Si", 0.6652, 0.3353, 0.6051], ["Si", 0.8369, 0.6725, 0.6044], ["Si", 0.8339, 0.17, 0.6029], ["C", 0.1722, 0.6707, 0.5901], ["C", 0.3366, 0.0063, 0.5886], ["C", 0.1698, 0.1748, 0.59], ["C", 0.3372, 0.5061, 0.5902], ["C", 0.5058, 0.8382, 0.5894], ["C", 0.5026, 0.3408, 0.5906], ["C", 0.6701, 0.6712, 0.5898], ["C", 0.8384, 0.0048, 0.5901], ["C", 0.6682, 0.1707, 0.589], ["C", 0.8296, 0.5031, 0.5899], ["C", 0.0054, 0.8356, 0.5894], ["C", 0.9984, 0.3357, 0.5891], ["Si", 0.168, 0.6675, 0.5482], ["Si", 0.3335, 0.0011, 0.5474], ["Si", 0.1673, 0.1685, 0.5483], ["Si", 0.3341, 0.5011, 0.5485], ["Si", 0.501, 0.8335, 0.5478], ["Si", 0.5005, 0.3352, 0.5486], ["Si", 0.667, 0.6669, 0.5483], ["Si", 0.8341, 0.0006, 0.5481], ["Si", 0.6671, 0.1678, 0.5476], ["Si", 0.8317, 0.5006, 0.5483], ["Si", 0.0009, 0.8332, 0.548], ["Si", 0.9996, 0.3332, 0.5479], ["C", 0.1667, 0.5, 0.5342], ["C", 0.3333, 0.8333, 0.5342], ["C", 0.1667, 1.0, 0.5342], ["C", 0.3333, 0.3333, 0.5342], ["C", 0.5, 0.6667, 0.5342], ["C", 0.5, 0.1667, 0.5342], ["C", 0.6667, 0.5, 0.5342], ["C", 0.8333, 0.8333, 0.5342], ["C", 0.6667, 1.0, 0.5342], ["C", 0.8333, 0.3333, 0.5342], ["C", 0.0, 0.6667, 0.5342], ["C", 0.0, 0.1667, 0.5342], ["Si", 0.1667, 0.5, 0.4925], ["Si", 0.3333, 0.8333, 0.4925], ["Si", 0.1667, 1.0, 0.4925], ["Si", 0.3333, 0.3333, 0.4925], ["Si", 0.5, 0.6667, 0.4925], ["Si", 0.5, 0.1667, 0.4925], ["Si", 0.6667, 0.5, 0.4925], ["Si", 0.8333, 0.8333, 0.4925], ["Si", 0.6667, 1.0, 0.4925], ["Si", 0.8333, 0.3333, 0.4925], ["Si", 0.0, 0.6667, 0.4925], ["Si", 0.0, 0.1667, 0.4925], ["C", 0.1667, 0.6667, 0.4786], ["C", 0.3333, 0.0, 0.4786], ["C", 0.1667, 0.1667, 0.4786], ["C", 0.3333, 0.5, 0.4786], ["C", 0.5, 0.8333, 0.4786], ["C", 0.5, 0.3333, 0.4786], ["C", 0.6667, 0.6667, 0.4786], ["C", 0.8333, 0.0, 0.4786], ["C", 0.6667, 0.1667, 0.4786], ["C", 0.8333, 0.5, 0.4786], ["C", 0.0, 0.8333, 0.4786], ["C", 0.0, 0.3333, 0.4786], ["Si", 0.1667, 0.6667, 0.437], ["Si", 0.3333, 0.0, 0.437], ["Si", 0.1667, 0.1667, 0.437], ["Si", 0.3333, 0.5, 0.437], ["Si", 0.5, 0.8333, 0.437], ["Si", 0.5, 0.3333, 0.437], ["Si", 0.6667, 0.6667, 0.437], ["Si", 0.8333, 0.0, 0.437], ["Si", 0.6667, 0.1667, 0.437], ["Si", 0.8333, 0.5, 0.437], ["Si", 0.0, 0.8333, 0.437], ["Si", 0.0, 0.3333, 0.437], ["C", 1.0, 0.5, 0.4233], ["C", 0.1667, 0.8333, 0.4233], ["C", 0.0, 0.0, 0.4233], ["C", 0.1667, 0.3333, 0.4233], ["C", 0.3333, 0.6667, 0.4233], ["C", 0.3333, 0.1667, 0.4233], ["C", 0.5, 0.5, 0.4233], ["C", 0.6667, 0.8333, 0.4233], ["C", 0.5, 1.0, 0.4233], ["C", 0.6667, 0.3333, 0.4233], ["C", 0.8333, 0.6667, 0.4233], ["C", 0.8333, 0.1667, 0.4233], ["Si", 1.0, 0.5, 0.3816], ["Si", 0.1667, 0.8333, 0.3816], ["Si", 0.0, 0.0, 0.3816], ["Si", 0.1667, 0.3333, 0.3816], ["Si", 0.3333, 0.6667, 0.3816], ["Si", 0.3333, 0.1667, 0.3816], ["Si", 0.5, 0.5, 0.3816], ["Si", 0.6667, 0.8333, 0.3816], ["Si", 0.5, 1.0, 0.3816], ["Si", 0.6667, 0.3333, 0.3816], ["Si", 0.8333, 0.6667, 0.3816], ["Si", 0.8333, 0.1667, 0.3816], ["C", 0.1667, 0.6667, 0.3677], ["C", 0.3333, 0.0, 0.3677], ["C", 0.1667, 0.1667, 0.3677], ["C", 0.3333, 0.5, 0.3677], ["C", 0.5, 0.8333, 0.3677], ["C", 0.5, 0.3333, 0.3677], ["C", 0.6667, 0.6667, 0.3677], ["C", 0.8333, 0.0, 0.3677], ["C", 0.6667, 0.1667, 0.3677], ["C", 0.8333, 0.5, 0.3677], ["C", 0.0, 0.8333, 0.3677], ["C", 0.0, 0.3333, 0.3677], ["H", 0.1667, 0.6667, 0.3442], ["H", 0.3333, 0.0, 0.3442], ["H", 0.1667, 0.1667, 0.3442], ["H", 0.3333, 0.5, 0.3442], ["H", 0.5, 0.8333, 0.3442], ["H", 0.5, 0.3333, 0.3442], ["H", 0.6667, 0.6667, 0.3442], ["H", 0.8333, 0.0, 0.3442], ["H", 0.6667, 0.1667, 0.3442], ["H", 0.8333, 0.5, 0.3442], ["H", 0.0, 0.8333, 0.3442], ["H", 0.0, 0.3333, 0.3442], ["Si", 0.0001, 0.4997, 0.0007], ["Si", 0.1655, 0.8323, 0.0011], ["Si", 0.004, 0.0025, 0.0011], ["Si", 0.1653, 0.3324, 0.0013], ["Si", 0.3337, 0.667, 0.0001], ["Si", 0.3325, 0.1687, 0.9995], ["Si", 0.5009, 0.5038, 0.0006], ["Si", 0.6733, 0.8386, 0.9996], ["Si", 0.4963, 0.997, 0.999], ["Si", 0.6642, 0.3339, 0.9984], ["Si", 0.8362, 0.6671, 0.9993], ["Si", 0.8348, 0.1661, 0.0019], ["C", 0.1674, 0.6654, 0.0144], ["C", 0.3337, 0.0016, 0.0135], ["C", 0.1687, 0.1686, 0.0147], ["C", 0.332, 0.501, 0.0138], ["C", 0.5021, 0.8333, 0.0129], ["C", 0.4998, 0.3349, 0.0133], ["C", 0.6704, 0.6701, 0.013], ["C", 0.8358, 0.0012, 0.0152], ["C", 0.6647, 0.1654, 0.0121], ["C", 0.8324, 0.4988, 0.0133], ["C", 0.0003, 0.8334, 0.014], ["C", 0.9994, 0.3337, 0.0144], ["Si", 0.1668, 0.6663, 0.0558], ["Si", 0.3335, 0.0006, 0.0553], ["Si", 0.1673, 0.1669, 0.0558], ["Si", 0.333, 0.5004, 0.0556], ["Si", 0.5005, 0.8334, 0.0552], ["Si", 0.4999, 0.3335, 0.0551], ["Si", 0.6678, 0.6676, 0.0551], ["Si", 0.8336, 0.9999, 0.0561], ["Si", 0.6657, 0.1663, 0.055], ["Si", 0.8329, 0.4998, 0.0552], ["Si", 0.9999, 0.8332, 0.0555], ["Si", 0.9999, 0.3334, 0.0559], ["C", 0.1667, 0.5, 0.0692], ["C", 0.3333, 0.8333, 0.0692], ["C", 0.1667, 1.0, 0.0692], ["C", 0.3333, 0.3333, 0.0692], ["C", 0.5, 0.6667, 0.0692], ["C", 0.5, 0.1667, 0.0692], ["C", 0.6667, 0.5, 0.0692], ["C", 0.8333, 0.8333, 0.0692], ["C", 0.6667, 1.0, 0.0692], ["C", 0.8333, 0.3333, 0.0692], ["C", 0.0, 0.6667, 0.0692], ["C", 0.0, 0.1667, 0.0692], ["Si", 0.1667, 0.5, 0.1109], ["Si", 0.3333, 0.8333, 0.1109], ["Si", 0.1667, 1.0, 0.1109], ["Si", 0.3333, 0.3333, 0.1109], ["Si", 0.5, 0.6667, 0.1109], ["Si", 0.5, 0.1667, 0.1109], ["Si", 0.6667, 0.5, 0.1109], ["Si", 0.8333, 0.8333, 0.1109], ["Si", 0.6667, 1.0, 0.1109], ["Si", 0.8333, 0.3333, 0.1109], ["Si", 0.0, 0.6667, 0.1109], ["Si", 0.0, 0.1667, 0.1109], ["C", 0.1667, 0.6667, 0.1248], ["C", 0.3333, 0.0, 0.1248], ["C", 0.1667, 0.1667, 0.1248], ["C", 0.3333, 0.5, 0.1248], ["C", 0.5, 0.8333, 0.1248], ["C", 0.5, 0.3333, 0.1248], ["C", 0.6667, 0.6667, 0.1248], ["C", 0.8333, 0.0, 0.1248], ["C", 0.6667, 0.1667, 0.1248], ["C", 0.8333, 0.5, 0.1248], ["C", 0.0, 0.8333, 0.1248], ["C", 0.0, 0.3333, 0.1248], ["Si", 0.1667, 0.6667, 0.1663], ["Si", 0.3333, 0.0, 0.1663], ["Si", 0.1667, 0.1667, 0.1663], ["Si", 0.3333, 0.5, 0.1663], ["Si", 0.5, 0.8333, 0.1663], ["Si", 0.5, 0.3333, 0.1663], ["Si", 0.6667, 0.6667, 0.1663], ["Si", 0.8333, 0.0, 0.1663], ["Si", 0.6667, 0.1667, 0.1663], ["Si", 0.8333, 0.5, 0.1663], ["Si", 0.0, 0.8333, 0.1663], ["Si", 0.0, 0.3333, 0.1663], ["C", 1.0, 0.5, 0.18], ["C", 0.1667, 0.8333, 0.18], ["C", 0.0, 0.0, 0.18], ["C", 0.1667, 0.3333, 0.18], ["C", 0.3333, 0.6667, 0.18], ["C", 0.3333, 0.1667, 0.18], ["C", 0.5, 0.5, 0.18], ["C", 0.6667, 0.8333, 0.18], ["C", 0.5, 1.0, 0.18], ["C", 0.6667, 0.3333, 0.18], ["C", 0.8333, 0.6667, 0.18], ["C", 0.8333, 0.1667, 0.18], ["Si", 1.0, 0.5, 0.2217], ["Si", 0.1667, 0.8333, 0.2217], ["Si", 0.0, 0.0, 0.2217], ["Si", 0.1667, 0.3333, 0.2217], ["Si", 0.3333, 0.6667, 0.2217], ["Si", 0.3333, 0.1667, 0.2217], ["Si", 0.5, 0.5, 0.2217], ["Si", 0.6667, 0.8333, 0.2217], ["Si", 0.5, 1.0, 0.2217], ["Si", 0.6667, 0.3333, 0.2217], ["Si", 0.8333, 0.6667, 0.2217], ["Si", 0.8333, 0.1667, 0.2217], ["C", 0.1667, 0.6667, 0.2356], ["C", 0.3333, 0.0, 0.2356], ["C", 0.1667, 0.1667, 0.2356], ["C", 0.3333, 0.5, 0.2356], ["C", 0.5, 0.8333, 0.2356], ["C", 0.5, 0.3333, 0.2356], ["C", 0.6667, 0.6667, 0.2356], ["C", 0.8333, 0.0, 0.2356], ["C", 0.6667, 0.1667, 0.2356], ["C", 0.8333, 0.5, 0.2356], ["C", 0.0, 0.8333, 0.2356], ["C", 0.0, 0.3333, 0.2356], ["H", 0.1667, 0.6667, 0.2592], ["H", 0.3333, 0.0, 0.2592], ["H", 0.1667, 0.1667, 0.2592], ["H", 0.3333, 0.5, 0.2592], ["H", 0.5, 0.8333, 0.2592], ["H", 0.5, 0.3333, 0.2592], ["H", 0.6667, 0.6667, 0.2592], ["H", 0.8333, 0.0, 0.2592], ["H", 0.6667, 0.1667, 0.2592], ["H", 0.8333, 0.5, 0.2592], ["H", 0.0, 0.8333, 0.2592], ["H", 0.0, 0.3333, 0.2592], ["O", 0.1588, 0.3324, 0.9648], ["Si", 0.3235, 0.8275, 0.9495], ["O", 0.0396, 0.621, 0.6913], ["N", 0.0465, 0.831, 0.7308], ["N", 0.5049, 0.5237, 0.644], ["O", 0.9927, 0.5105, 0.9075], ["O", 0.2012, 0.4819, 0.8514], ["O", 0.7011, 0.8709, 0.9632], ["N", 0.0031, 0.6242, 0.855], ["O", 0.4242, 0.3847, 0.7948], ["O", 0.3699, 0.8578, 0.691], ["N", 0.8989, 0.0641, 0.9147], ["Zr", 0.2175, 0.3226, 0.8707], ["Zr", 0.2549, 0.9464, 0.887], ["Zr", 0.1697, 0.1712, 0.936], ["N", 0.4534, 0.3885, 0.911], ["O", 0.0826, 0.9075, 0.8526], ["O", 0.8526, 0.666, 0.9633], ["Si", 0.524, 0.6852, 0.6584], ["Si", 0.043, 0.509, 0.7622], ["O", 0.4387, 0.9052, 0.7446], ["Zr", 0.5653, 0.1127, 0.7311], ["N", 0.3256, 0.169, 0.6414], ["Zr", 0.7988, 0.1415, 0.8794], ["O", 0.4696, 0.9702, 0.9626], ["O", 0.4376, 0.401, 0.8507], ["Zr", 0.2455, 0.8949, 0.7539], ["Zr", 0.7914, 0.3172, 0.808], ["Si", 0.1804, 0.011, 0.6532], ["N", 0.0081, 0.4855, 0.7996], ["Zr", 0.8517, 0.0989, 0.6932], ["O", 0.8419, 0.3344, 0.8569], ["Si", 0.9534, 0.1216, 0.8229], ["O", 0.3305, 0.5083, 0.7488], ["O", 0.2825, 0.8061, 0.9149], ["O", 0.0391, 0.3552, 0.7528], ["O", 0.6411, 0.5807, 0.7587], ["O", 0.5337, 0.6633, 0.9013], ["O", 0.5588, 0.7609, 0.7535], ["Zr", 0.6933, 0.441, 0.7417], ["O", 0.6585, 0.1145, 0.6866], ["N", 0.0474, 0.1109, 0.7281], ["N", 0.1706, 0.816, 0.9639], ["N", 0.2076, 0.8656, 0.6416], ["Si", 0.6556, 0.1594, 0.6528], ["O", 0.3875, 0.699, 0.8102], ["N", 0.8087, 0.1298, 0.8078], ["O", 0.7878, 0.6146, 0.7098], ["N", 0.9133, 0.5297, 0.7449], ["O", 0.4403, 0.1077, 0.9009], ["Si", 0.9604, 0.6554, 0.717], ["Si", 0.8208, 0.8163, 0.8006], ["O", 0.8479, 0.1581, 0.9651], ["Si", 0.3579, 0.9927, 0.8209], ["O", 0.1568, 0.3704, 0.6392], ["N", 0.6581, 0.9532, 0.8634], ["Si", 0.8503, 0.01, 0.95], ["Zr", 0.9517, 0.9564, 0.8796], ["O", 0.3766, 0.0985, 0.7446], ["O", 0.9851, 0.5096, 0.6365], ["O", 0.7592, 0.0732, 0.734], ["Zr", 0.4658, 0.5857, 0.7827], ["Zr", 0.1946, 0.348, 0.7188], ["O", 0.8014, 0.1566, 0.6397], ["Si", 0.0424, 0.9652, 0.7109], ["O", 0.684, 0.2657, 0.7647], ["Zr", 0.608, 0.9116, 0.8221], ["N", 0.8751, 0.8956, 0.6919], ["Si", 0.4682, 0.3204, 0.822], ["Si", 0.8503, 0.8441, 0.655], ["O", 0.6522, 0.3297, 0.9627], ["Zr", 0.6002, 0.5445, 0.8794], ["Zr", 0.9815, 0.3406, 0.9335], ["O", 0.817, 0.7347, 0.8652], ["O", 0.0006, 0.495, 0.964], ["Zr", 0.9352, 0.1321, 0.7621], ["N", 0.0038, 0.2972, 0.6926], ["O", 0.6494, 0.7335, 0.8095], ["O", 0.8782, 0.9428, 0.8267], ["O", 0.6381, 0.3673, 0.8216], ["N", 0.6863, 0.8324, 0.6426], ["N", 0.0018, 0.0157, 0.9635], ["N", 0.7354, 0.4694, 0.893], ["Zr", 0.0026, 0.6843, 0.9355], ["O", 0.3364, 0.683, 0.9623], ["O", 0.5185, 0.0343, 0.8104], ["Zr", 0.5867, 0.2939, 0.9203], ["O", 0.3196, 0.1716, 0.9633], ["O", 0.0742, 0.1752, 0.7978], ["O", 0.1784, 0.0181, 0.6883], ["O", 0.0383, 0.8473, 0.9087], ["N", 0.6456, 0.3042, 0.6428], ["O", 0.2314, 0.8894, 0.7979], ["Zr", 0.178, 0.6196, 0.8276], ["Zr", 0.3909, 0.7107, 0.7238], ["N", 0.3693, 0.7035, 0.643], ["N", 0.0122, 0.9873, 0.6405], ["O", 0.8478, 0.894, 0.7689], ["O", 0.3188, 0.8851, 0.8499], ["O", 0.3484, 0.3291, 0.6993], ["N", 0.9999, 0.1656, 0.8588], ["O", 0.1941, 0.6616, 0.7533], ["O", 0.5047, 0.0029, 0.6389], ["O", 0.9011, 0.7269, 0.8098], ["O", 0.5891, 0.3023, 0.7083], ["Si", 0.8886, 0.4828, 0.8772], ["O", 0.3623, 0.1457, 0.8284], ["Zr", 0.0921, 0.4817, 0.6689], ["Zr", 0.3945, 0.5254, 0.9298], ["Zr", 0.7082, 0.7507, 0.7268], ["N", 0.5544, 0.7104, 0.6955], ["O", 0.1801, 0.112, 0.8927], ["O", 0.2571, 0.542, 0.6973], ["Zr", 0.4792, 0.34, 0.6687], ["Si", 0.9518, 0.7412, 0.8445], ["N", 0.1716, 0.3666, 0.9115], ["Si", 0.3492, 0.8474, 0.6564], ["O", 0.7728, 0.2438, 0.9152], ["O", 0.8424, 0.6968, 0.6408], ["O", 0.4966, 0.5224, 0.9656]]}, "structure_after_r2scan": {"lattice_angstrom": [[9.228, 5.328, 0.0], [-9.228, 5.328, 0.0], [0.0, 0.0, 45.42]], "sites_fractional": [["Si", 0.995, 0.4998, 0.6018], ["Si", 0.1713, 0.8342, 0.6033], ["Si", 0.0038, 0.0009, 0.6027], ["Si", 0.1644, 0.3398, 0.6044], ["Si", 0.3373, 0.669, 0.6042], ["Si", 0.3328, 0.1698, 0.6038], ["Si", 0.5002, 0.5043, 0.6052], ["Si", 0.6706, 0.8346, 0.6038], ["Si", 0.499, 0.0004, 0.6001], ["Si", 0.6628, 0.3317, 0.6051], ["Si", 0.8343, 0.6683, 0.6037], ["Si", 0.8312, 0.1666, 0.6025], ["C", 0.1692, 0.6671, 0.5901], ["C", 0.3342, 0.0029, 0.5886], ["C", 0.1668, 0.171, 0.5901], ["C", 0.3347, 0.5029, 0.5901], ["C", 0.5031, 0.835, 0.5894], ["C", 0.4996, 0.3366, 0.5908], ["C", 0.6675, 0.6679, 0.5896], ["C", 0.8356, 0.0015, 0.5902], ["C", 0.6659, 0.1676, 0.5889], ["C", 0.8278, 0.4998, 0.5897], ["C", 0.0032, 0.8328, 0.5893], ["C", 0.9962, 0.3325, 0.5889], ["Si", 0.1675, 0.6669, 0.5482], ["Si", 0.3332, 0.0007, 0.5475], ["Si", 0.1667, 0.1677, 0.5483], ["Si", 0.3337, 0.5006, 0.5485], ["Si", 0.5007, 0.8329, 0.5478], ["Si", 0.5, 0.3344, 0.5487], ["Si", 0.6664, 0.6663, 0.5482], ["Si", 0.8338, 0.0001, 0.5481], ["Si", 0.6667, 0.1674, 0.5475], ["Si", 0.8312, 0.4998, 0.5482], ["Si", 0.0008, 0.8327, 0.548], ["Si", 0.9992, 0.3325, 0.5478], ["C", 0.1667, 0.5, 0.5342], ["C", 0.3333, 0.8333, 0.5342], ["C", 0.1667, 1.0, 0.5342], ["C", 0.3333, 0.3333, 0.5342], ["C", 0.5, 0.6667, 0.5342], ["C", 0.5, 0.1667, 0.5342], ["C", 0.6667, 0.5, 0.5342], ["C", 0.8333, 0.8333, 0.5342], ["C", 0.6667, 1.0, 0.5342], ["C", 0.8333, 0.3333, 0.5342], ["C", 0.0, 0.6667, 0.5342], ["C", 0.0, 0.1667, 0.5342], ["Si", 0.1667, 0.5, 0.4925], ["Si", 0.3333, 0.8333, 0.4925], ["Si", 0.1667, 1.0, 0.4925], ["Si", 0.3333, 0.3333, 0.4925], ["Si", 0.5, 0.6667, 0.4925], ["Si", 0.5, 0.1667, 0.4925], ["Si", 0.6667, 0.5, 0.4925], ["Si", 0.8333, 0.8333, 0.4925], ["Si", 0.6667, 1.0, 0.4925], ["Si", 0.8333, 0.3333, 0.4925], ["Si", 0.0, 0.6667, 0.4925], ["Si", 0.0, 0.1667, 0.4925], ["C", 0.1667, 0.6667, 0.4786], ["C", 0.3333, 0.0, 0.4786], ["C", 0.1667, 0.1667, 0.4786], ["C", 0.3333, 0.5, 0.4786], ["C", 0.5, 0.8333, 0.4786], ["C", 0.5, 0.3333, 0.4786], ["C", 0.6667, 0.6667, 0.4786], ["C", 0.8333, 0.0, 0.4786], ["C", 0.6667, 0.1667, 0.4786], ["C", 0.8333, 0.5, 0.4786], ["C", 0.0, 0.8333, 0.4786], ["C", 0.0, 0.3333, 0.4786], ["Si", 0.1667, 0.6667, 0.437], ["Si", 0.3333, 0.0, 0.437], ["Si", 0.1667, 0.1667, 0.437], ["Si", 0.3333, 0.5, 0.437], ["Si", 0.5, 0.8333, 0.437], ["Si", 0.5, 0.3333, 0.437], ["Si", 0.6667, 0.6667, 0.437], ["Si", 0.8333, 0.0, 0.437], ["Si", 0.6667, 0.1667, 0.437], ["Si", 0.8333, 0.5, 0.437], ["Si", 0.0, 0.8333, 0.437], ["Si", 0.0, 0.3333, 0.437], ["C", 1.0, 0.5, 0.4233], ["C", 0.1667, 0.8333, 0.4233], ["C", 0.0, 0.0, 0.4233], ["C", 0.1667, 0.3333, 0.4233], ["C", 0.3333, 0.6667, 0.4233], ["C", 0.3333, 0.1667, 0.4233], ["C", 0.5, 0.5, 0.4233], ["C", 0.6667, 0.8333, 0.4233], ["C", 0.5, 1.0, 0.4233], ["C", 0.6667, 0.3333, 0.4233], ["C", 0.8333, 0.6667, 0.4233], ["C", 0.8333, 0.1667, 0.4233], ["Si", 1.0, 0.5, 0.3816], ["Si", 0.1667, 0.8333, 0.3816], ["Si", 0.0, 0.0, 0.3816], ["Si", 0.1667, 0.3333, 0.3816], ["Si", 0.3333, 0.6667, 0.3816], ["Si", 0.3333, 0.1667, 0.3816], ["Si", 0.5, 0.5, 0.3816], ["Si", 0.6667, 0.8333, 0.3816], ["Si", 0.5, 1.0, 0.3816], ["Si", 0.6667, 0.3333, 0.3816], ["Si", 0.8333, 0.6667, 0.3816], ["Si", 0.8333, 0.1667, 0.3816], ["C", 0.1667, 0.6667, 0.3677], ["C", 0.3333, 0.0, 0.3677], ["C", 0.1667, 0.1667, 0.3677], ["C", 0.3333, 0.5, 0.3677], ["C", 0.5, 0.8333, 0.3677], ["C", 0.5, 0.3333, 0.3677], ["C", 0.6667, 0.6667, 0.3677], ["C", 0.8333, 0.0, 0.3677], ["C", 0.6667, 0.1667, 0.3677], ["C", 0.8333, 0.5, 0.3677], ["C", 0.0, 0.8333, 0.3677], ["C", 0.0, 0.3333, 0.3677], ["H", 0.1667, 0.6667, 0.3442], ["H", 0.3333, 0.0, 0.3442], ["H", 0.1667, 0.1667, 0.3442], ["H", 0.3333, 0.5, 0.3442], ["H", 0.5, 0.8333, 0.3442], ["H", 0.5, 0.3333, 0.3442], ["H", 0.6667, 0.6667, 0.3442], ["H", 0.8333, 0.0, 0.3442], ["H", 0.6667, 0.1667, 0.3442], ["H", 0.8333, 0.5, 0.3442], ["H", 0.0, 0.8333, 0.3442], ["H", 0.0, 0.3333, 0.3442], ["Si", 0.9989, 0.4965, 0.0007], ["Si", 0.1637, 0.8296, 0.001], ["Si", 0.0024, 0.0004, 0.0006], ["Si", 0.1669, 0.331, 0.0008], ["Si", 0.3325, 0.6646, 0.0004], ["Si", 0.3321, 0.1657, 0.9995], ["Si", 0.4999, 0.5018, 0.0002], ["Si", 0.6705, 0.8345, 0.0002], ["Si", 0.4943, 0.9936, 0.9989], ["Si", 0.6631, 0.3312, 0.9985], ["Si", 0.8343, 0.6644, 0.9995], ["Si", 0.8329, 0.1622, 0.0016], ["C", 0.1658, 0.6629, 0.0145], ["C", 0.3326, 0.9991, 0.0136], ["C", 0.168, 0.1662, 0.0144], ["C", 0.3318, 0.4993, 0.014], ["C", 0.5007, 0.8312, 0.0132], ["C", 0.4989, 0.333, 0.0132], ["C", 0.6688, 0.667, 0.0133], ["C", 0.8343, 0.9986, 0.0152], ["C", 0.6636, 0.1626, 0.012], ["C", 0.8317, 0.4965, 0.0133], ["C", 0.9989, 0.8317, 0.014], ["C", 0.999, 0.3306, 0.0139], ["Si", 0.1664, 0.6656, 0.0557], ["Si", 0.3333, 0.0002, 0.0552], ["Si", 0.1671, 0.1665, 0.0556], ["Si", 0.3328, 0.5, 0.0555], ["Si", 0.5002, 0.833, 0.0552], ["Si", 0.4997, 0.3332, 0.055], ["Si", 0.6674, 0.6669, 0.0552], ["Si", 0.8335, 0.9995, 0.056], ["Si", 0.6654, 0.1655, 0.0548], ["Si", 0.8327, 0.4993, 0.0551], ["Si", 0.9997, 0.8331, 0.0554], ["Si", 0.9999, 0.3329, 0.0556], ["C", 0.1667, 0.5, 0.0692], ["C", 0.3333, 0.8333, 0.0692], ["C", 0.1667, 1.0, 0.0692], ["C", 0.3333, 0.3333, 0.0692], ["C", 0.5, 0.6667, 0.0692], ["C", 0.5, 0.1667, 0.0692], ["C", 0.6667, 0.5, 0.0692], ["C", 0.8333, 0.8333, 0.0692], ["C", 0.6667, 1.0, 0.0692], ["C", 0.8333, 0.3333, 0.0692], ["C", 0.0, 0.6667, 0.0692], ["C", 0.0, 0.1667, 0.0692], ["Si", 0.1667, 0.5, 0.1109], ["Si", 0.3333, 0.8333, 0.1109], ["Si", 0.1667, 1.0, 0.1109], ["Si", 0.3333, 0.3333, 0.1109], ["Si", 0.5, 0.6667, 0.1109], ["Si", 0.5, 0.1667, 0.1109], ["Si", 0.6667, 0.5, 0.1109], ["Si", 0.8333, 0.8333, 0.1109], ["Si", 0.6667, 1.0, 0.1109], ["Si", 0.8333, 0.3333, 0.1109], ["Si", 0.0, 0.6667, 0.1109], ["Si", 0.0, 0.1667, 0.1109], ["C", 0.1667, 0.6667, 0.1248], ["C", 0.3333, 0.0, 0.1248], ["C", 0.1667, 0.1667, 0.1248], ["C", 0.3333, 0.5, 0.1248], ["C", 0.5, 0.8333, 0.1248], ["C", 0.5, 0.3333, 0.1248], ["C", 0.6667, 0.6667, 0.1248], ["C", 0.8333, 0.0, 0.1248], ["C", 0.6667, 0.1667, 0.1248], ["C", 0.8333, 0.5, 0.1248], ["C", 0.0, 0.8333, 0.1248], ["C", 0.0, 0.3333, 0.1248], ["Si", 0.1667, 0.6667, 0.1663], ["Si", 0.3333, 0.0, 0.1663], ["Si", 0.1667, 0.1667, 0.1663], ["Si", 0.3333, 0.5, 0.1663], ["Si", 0.5, 0.8333, 0.1663], ["Si", 0.5, 0.3333, 0.1663], ["Si", 0.6667, 0.6667, 0.1663], ["Si", 0.8333, 0.0, 0.1663], ["Si", 0.6667, 0.1667, 0.1663], ["Si", 0.8333, 0.5, 0.1663], ["Si", 0.0, 0.8333, 0.1663], ["Si", 0.0, 0.3333, 0.1663], ["C", 1.0, 0.5, 0.18], ["C", 0.1667, 0.8333, 0.18], ["C", 0.0, 0.0, 0.18], ["C", 0.1667, 0.3333, 0.18], ["C", 0.3333, 0.6667, 0.18], ["C", 0.3333, 0.1667, 0.18], ["C", 0.5, 0.5, 0.18], ["C", 0.6667, 0.8333, 0.18], ["C", 0.5, 1.0, 0.18], ["C", 0.6667, 0.3333, 0.18], ["C", 0.8333, 0.6667, 0.18], ["C", 0.8333, 0.1667, 0.18], ["Si", 1.0, 0.5, 0.2217], ["Si", 0.1667, 0.8333, 0.2217], ["Si", 0.0, 0.0, 0.2217], ["Si", 0.1667, 0.3333, 0.2217], ["Si", 0.3333, 0.6667, 0.2217], ["Si", 0.3333, 0.1667, 0.2217], ["Si", 0.5, 0.5, 0.2217], ["Si", 0.6667, 0.8333, 0.2217], ["Si", 0.5, 1.0, 0.2217], ["Si", 0.6667, 0.3333, 0.2217], ["Si", 0.8333, 0.6667, 0.2217], ["Si", 0.8333, 0.1667, 0.2217], ["C", 0.1667, 0.6667, 0.2356], ["C", 0.3333, 0.0, 0.2356], ["C", 0.1667, 0.1667, 0.2356], ["C", 0.3333, 0.5, 0.2356], ["C", 0.5, 0.8333, 0.2356], ["C", 0.5, 0.3333, 0.2356], ["C", 0.6667, 0.6667, 0.2356], ["C", 0.8333, 0.0, 0.2356], ["C", 0.6667, 0.1667, 0.2356], ["C", 0.8333, 0.5, 0.2356], ["C", 0.0, 0.8333, 0.2356], ["C", 0.0, 0.3333, 0.2356], ["H", 0.1667, 0.6667, 0.2592], ["H", 0.3333, 0.0, 0.2592], ["H", 0.1667, 0.1667, 0.2592], ["H", 0.3333, 0.5, 0.2592], ["H", 0.5, 0.8333, 0.2592], ["H", 0.5, 0.3333, 0.2592], ["H", 0.6667, 0.6667, 0.2592], ["H", 0.8333, 0.0, 0.2592], ["H", 0.6667, 0.1667, 0.2592], ["H", 0.8333, 0.5, 0.2592], ["H", 0.0, 0.8333, 0.2592], ["H", 0.0, 0.3333, 0.2592], ["O", 0.1677, 0.332, 0.9643], ["Si", 0.3176, 0.8198, 0.9495], ["O", 0.0231, 0.5986, 0.6911], ["N", 0.023, 0.8018, 0.7304], ["N", 0.4992, 0.5166, 0.6437], ["O", 0.969, 0.4911, 0.9071], ["O", 0.1669, 0.449, 0.8497], ["O", 0.6958, 0.8615, 0.964], ["N", 0.9728, 0.5898, 0.8539], ["O", 0.3968, 0.3551, 0.7952], ["O", 0.3741, 0.8616, 0.6912], ["N", 0.8662, 0.0271, 0.9134], ["Zr", 0.1856, 0.2951, 0.8697], ["Zr", 0.2379, 0.9261, 0.8867], ["Zr", 0.1702, 0.1627, 0.9358], ["N", 0.4294, 0.3636, 0.9128], ["O", 0.0587, 0.8759, 0.8528], ["O", 0.8488, 0.6624, 0.9635], ["Si", 0.5176, 0.677, 0.6583], ["Si", 0.0137, 0.4754, 0.7612], ["O", 0.4139, 0.8726, 0.7459], ["Zr", 0.535, 0.0747, 0.7287], ["N", 0.3173, 0.1596, 0.6418], ["Zr", 0.7674, 0.1083, 0.8803], ["O", 0.464, 0.9639, 0.9624], ["O", 0.4075, 0.3707, 0.8514], ["Zr", 0.2184, 0.8608, 0.7545], ["Zr", 0.7541, 0.2778, 0.8071], ["Si", 0.1725, 0.001, 0.6537], ["N", 0.9719, 0.4462, 0.7984], ["Zr", 0.835, 0.0745, 0.6924], ["O", 0.8137, 0.3017, 0.8574], ["Si", 0.9215, 0.0916, 0.8231], ["O", 0.3119, 0.4848, 0.7485], ["O", 0.2698, 0.7891, 0.9152], ["O", 0.0178, 0.3263, 0.7518], ["O", 0.6183, 0.5507, 0.7586], ["O", 0.5093, 0.6375, 0.9007], ["O", 0.5405, 0.7335, 0.7533], ["Zr", 0.666, 0.4077, 0.7409], ["O", 0.6517, 0.1035, 0.686], ["N", 0.0286, 0.0858, 0.7282], ["N", 0.1664, 0.8113, 0.9639], ["N", 0.2043, 0.8594, 0.6417], ["Si", 0.652, 0.1549, 0.6526], ["O", 0.358, 0.6684, 0.8096], ["N", 0.7753, 0.093, 0.8074], ["O", 0.7631, 0.5855, 0.7092], ["N", 0.8863, 0.4952, 0.743], ["O", 0.4211, 0.0871, 0.9017], ["Si", 0.9363, 0.6259, 0.7164], ["Si", 0.7953, 0.7897, 0.8012], ["O", 0.8438, 0.1491, 0.9647], ["Si", 0.3279, 0.9651, 0.8209], ["O", 0.1544, 0.3631, 0.639], ["N", 0.6199, 0.9267, 0.8629], ["Si", 0.8418, 0.9971, 0.9496], ["Zr", 0.9315, 0.9302, 0.8797], ["O", 0.3486, 0.0623, 0.7436], ["O", 0.9781, 0.4988, 0.6364], ["O", 0.7367, 0.043, 0.7331], ["Zr", 0.4442, 0.5575, 0.7827], ["Zr", 0.1763, 0.3225, 0.7185], ["O", 0.7961, 0.1511, 0.6393], ["Si", 0.0258, 0.9407, 0.7111], ["O", 0.655, 0.2336, 0.764], ["Zr", 0.5698, 0.8815, 0.8221], ["N", 0.8606, 0.8725, 0.6918], ["Si", 0.4382, 0.2904, 0.8228], ["Si", 0.8433, 0.8323, 0.6546], ["O", 0.6529, 0.3252, 0.9629], ["Zr", 0.5737, 0.5159, 0.8797], ["Zr", 0.9655, 0.3298, 0.9331], ["O", 0.7925, 0.7063, 0.8661], ["O", 0.998, 0.489, 0.9639], ["Zr", 0.9128, 0.1041, 0.7616], ["N", 0.9907, 0.2716, 0.6913], ["O", 0.6238, 0.7102, 0.8096], ["O", 0.8587, 0.9153, 0.8272], ["O", 0.6065, 0.3329, 0.8226], ["N", 0.6812, 0.8253, 0.6427], ["N", 0.9993, 0.0135, 0.9629], ["N", 0.7054, 0.4363, 0.8925], ["Zr", 0.9964, 0.6721, 0.9364], ["O", 0.3326, 0.6781, 0.9627], ["O", 0.4871, 0.0092, 0.8089], ["Zr", 0.5665, 0.2712, 0.9219], ["O", 0.3208, 0.1644, 0.9632], ["O", 0.0448, 0.1508, 0.7984], ["O", 0.1638, 0.999, 0.6888], ["O", 0.0232, 0.8245, 0.9083], ["N", 0.6391, 0.298, 0.6427], ["O", 0.1997, 0.8574, 0.7987], ["Zr", 0.143, 0.5847, 0.8254], ["Zr", 0.3753, 0.6857, 0.724], ["N", 0.3665, 0.7, 0.6432], ["N", 0.0054, 0.9783, 0.6407], ["O", 0.8264, 0.8657, 0.7692], ["O", 0.3, 0.8632, 0.8501], ["O", 0.3351, 0.3141, 0.6986], ["N", 0.9689, 0.1357, 0.8591], ["O", 0.1657, 0.6304, 0.7541], ["O", 0.5013, 0.9985, 0.6387], ["O", 0.87, 0.6951, 0.8104], ["O", 0.5627, 0.2715, 0.7076], ["Si", 0.8596, 0.452, 0.8768], ["O", 0.3291, 0.116, 0.829], ["Zr", 0.0777, 0.4605, 0.6686], ["Zr", 0.3769, 0.5068, 0.9305], ["Zr", 0.6938, 0.7267, 0.7273], ["N", 0.5416, 0.6956, 0.6956], ["O", 0.1599, 0.0905, 0.8925], ["O", 0.2402, 0.5212, 0.6973], ["Zr", 0.4698, 0.3307, 0.6681], ["Si", 0.925, 0.7109, 0.8449], ["N", 0.1471, 0.3411, 0.911], ["Si", 0.347, 0.8436, 0.6565], ["O", 0.7565, 0.223, 0.9158], ["O", 0.8373, 0.6878, 0.6401], ["O", 0.4955, 0.5212, 0.9652]]}, "definitions": "The barrier for holes is the channel's valence edge less the insulator's, and that for electrons is the insulator's conduction edge less the channel's. By our own rule, the glass's valence edge passes over one filled level for every 20 anions, which in oxides usually puts it 0.2 to 0.7 eV under the highest, and with nitrogen can put it further. Its conduction edge passes over up to as many empty levels that are spread over fewer than ten atoms.", "run_times": ["r²SCAN and HSE06 on the channel's crystal (8 atoms): 8 s on 16 vCPUs (Intel Xeon).", "melt, quench and vibrations of the glass with PET-MAD, 6 runs (110 atoms): 3,071 to 3,466 s each on 4 vCPUs (AMD EPYC).", "r²SCAN relaxation of the glass in the DFT code, 6 runs (110 atoms): 198 to 617 s each on 16 vCPUs (AMD EPYC, Intel Xeon).", "levels of the glass in the DFT code, once with HSE06 and twice with dielectric-dependent PBE0, 6 runs (110 atoms): 205 to 353 s each on 16 vCPUs (AMD EPYC, Intel Xeon).", "melt and quench of the insulator on the channel with PET-MAD, 10 runs (288 atoms): 1,504 to 2,338 s each on 16 vCPUs (AMD EPYC).", "r²SCAN relaxation of the stack in the DFT code, 10 runs (384 atoms): 191 to 587 s each on 16 vCPUs (AMD EPYC)."]}